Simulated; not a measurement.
{"formula": "Li5Hg4Pb", "space_group": "P4/mmm", "property": "Bader charges", "method": {"name": "r²SCAN, with Bader's analysis of the density", "program": "our DFT code", "known_error": "In our tests on over 100 crystals, our DFT code's and VASP's mean charges of an element differed by 0.01 e in the median, and by about 0.3 e at most, in perchlorates, where our DFT code's match a calculation with all the electrons."}, "notes": ["A Bader charge is not an oxidation state: in a salt it's usually smaller, and in an alloy it also counts how the atoms share the space.", "Our own script averages the atoms' charges, and gives any maximum of the density on a bond between two like atoms of a non-metal or metalloid to those atoms.", "Electrons between the atoms, as in an electride, count as an atom's unless the density has a maximum there.", "The values leave out spin–orbit coupling."], "structure": {"cell": {"a": 3.308, "c": 17.188}, "sites": [["Li", "1a", 0, 0, 0], ["Li", "2g", 0, 0, 0.1921], ["Li", "2g", 0, 0, 0.3836], ["Hg", "2h", 0.5, 0.5, 0.0954], ["Hg", "2h", 0.5, 0.5, 0.2867], ["Pb", "1d", 0.5, 0.5, 0.5]], "relaxed_in": "r²SCAN", "starting_structure": "a calculated one from the Open Quantum Materials Database"}, "values": {"mean_charges_e": {"Li": 0.87, "Hg": -0.89, "Pb": -0.77}, "mean_basin_volumes_Å3": {"Li": 3.7, "Hg": 32.9, "Pb": 38.0}}, "ground_state": {"method": "r²SCAN", "program": "our DFT code", "energy_above_hull_meV_per_atom": 4, "magnetic_order": "none"}, "run_times": {"this_property": ["Our DFT code, r²SCAN single point with Bader charges (10 atoms, 484 k-points): 13 s on 4 vCPUs (AMD EPYC)."]}}